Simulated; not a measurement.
{"formula": "CsYbCoS3", "space_group": "Cmcm", "property": "Bader charges", "method": {"name": "r²SCAN+rVV10, with Bader's analysis of the density", "program": "our DFT code", "known_error": "In our tests on over 100 crystals, our DFT code's and VASP's mean charges of an element differed by 0.01 e in the median, and by about 0.3 e at most, in perchlorates, where our DFT code's match a calculation with all the electrons."}, "notes": ["A Bader charge is not an oxidation state: in a salt it's usually smaller, and in an alloy it also counts how the atoms share the space.", "Our own script averages the atoms' charges, and gives any maximum of the density on a bond between two like atoms of a non-metal or metalloid to those atoms.", "Electrons between the atoms, as in an electride, count as an atom's unless the density has a maximum there.", "The values leave out spin–orbit coupling.", "The remaining notes are on the crystal's structure and ground state.", "r²SCAN binds trivalent Yb too weakly, by about 0.6 eV for each Yb atom beyond its usual error, and divalent YbCl₂ by 0.4, in our tests against measurement. It also puts Yb's filled 4f levels too high, which narrows the gap of a compound of divalent Yb or closes it.", "r²SCAN+rVV10 can give a metal moments that are too large, or that the real one lacks, and can choose the wrong order."], "caution": "The crystal's structure or ground state is in some doubt; see the notes after the results.", "structure": {"cell": {"a": 3.918, "b": 15.216, "c": 10.36}, "sites": [["Cs", "4c", 0, 0.263, 0.25], ["Yb", "4a", 0, 0, 0], ["Co", "4c", 0, 0.5372, 0.25], ["S", "4c", 0, 0.9527, 0.25], ["S", "8f", 0, 0.386, 0.5639]], "relaxed_in": "r²SCAN+rVV10", "starting_structure": "a calculated one from the Materials Project"}, "values": {"mean_charges_e": {"Cs": 0.82, "Yb": 1.8, "Co": 0.85, "S": -1.16}, "mean_basin_volumes_Å3": {"Cs": 36.1, "Yb": 14.1, "Co": 12.5, "S": 30.6}}, "ground_state": {"method": "r²SCAN+rVV10", "program": "our DFT code", "energy_above_hull_meV_per_atom": 0, "magnetic_order": "antiferromagnetic"}, "notes_on_the_results": {"notes": ["The remaining notes are on the crystal's structure and ground state.", "With an open 4f shell on Yb, the crystal may really have a gap: in our tests r²SCAN left none in NaYbS₂, to which HSE06 gave 2.2 eV."]}, "run_times": {"this_property": ["Our DFT code, r²SCAN+rVV10 single point with Bader charges (24 atoms, 144 k-points, spin-polarised): 5.5 min on 16 vCPUs (AMD EPYC)."]}}